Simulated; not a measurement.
{"formula": "Zr3PtAu2Al3", "space_group": "P-62m", "property": "Bader charges", "method": {"name": "r²SCAN, with Bader's analysis of the density", "program": "our DFT code", "known_error": "In our tests on over 100 crystals, our DFT code's and VASP's mean charges of an element differed by 0.01 e in the median, and by about 0.3 e at most, in perchlorates, where our DFT code's match a calculation with all the electrons."}, "notes": ["A Bader charge is not an oxidation state: in a salt it's usually smaller, and in an alloy it also counts how the atoms share the space.", "Our own script averages the atoms' charges, and gives any maximum of the density on a bond between two like atoms of a non-metal or metalloid to those atoms.", "Electrons between the atoms, as in an electride, count as an atom's unless the density has a maximum there.", "The values leave out spin–orbit coupling."], "values": {"mean_charges_e": {"Zr": 1.69, "Pt": -3.84, "Au": -2.96, "Al": 1.56}, "mean_basin_volumes_Å3": {"Zr": 14.4, "Pt": 33.7, "Au": 30.7, "Al": 8.6}}, "structure": {"cell": {"a": 6.786, "c": 4.115}, "sites": [["Zr", "3f", 0.4112, 0, 0], ["Pt", "1a", 0, 0, 0], ["Au", "2d", "1/3", "2/3", 0.5], ["Al", "3g", 0.7565, 0, 0.5]], "relaxed_in": "r²SCAN", "starting_structure": "a calculated one from the Open Quantum Materials Database"}, "ground_state": {"method": "r²SCAN", "program": "our DFT code", "energy_above_hull_meV_per_atom": 0, "magnetic_order": "none"}, "run_times": {"this_property": ["Our DFT code, r²SCAN single point with Bader charges (9 atoms, 768 k-points): 44 s on 4 vCPUs (AMD EPYC)."]}}